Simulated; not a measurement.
{"formula": "BiInO3", "space_group": "R3c", "property": "effective masses", "method": {"name": "r²SCAN without spin–orbit coupling or phonons, as the bare bands' conductivity masses, averaged over each edge's carriers at 300 K", "program": "The DFT code and BoltzTraP2 26.3.1", "known_error": "Without spin–orbit coupling, masses in compounds of Tl, Pb, Bi, Po or At can be far off, and in our tests on two lead chalcogenides were about four times the measured ones or more."}, "notes": ["A carrier's mass is the harmonic mean over directions.", "The distance to the next band is the least at one k-point, among the states within 0.1 eV of the edge.", "Spin–orbit coupling on its heavy atoms can change the masses markedly.", "Coordinates of k are in the reciprocal axes of the conventional cell.", "The remaining notes are on the crystal's structure and ground state.", "With spin–orbit coupling a gap in r²SCAN is usually too narrow, so it needn't be nearer the real one than the gap without."], "structure": {"cell": {"a": 5.862, "c": 14.612}, "sites": [["Bi", "6a", 0, 0, 0], ["In", "6a", 0, 0, 0.2165], ["O", "18b", 0.0931, 0.3679, 0.2753]], "relaxed_in": "r²SCAN", "starting_structure": "a calculated one from the Alexandria database"}, "values": {"electron_mass_mₑ": 1.1, "electron_masses_by_direction_mₑ": {"in the ab plane": 1.4, "along c": 0.8}, "electron_density_of_states_mass_mₑ": 2.5, "effective_density_of_conduction_states_at_300_K_per_cm3": 9.9e+19, "conduction_bottom_at": "zone-boundary point k = (0, 0.5, 1)", "distance_to_the_next_conduction_band_eV": 0.77, "hole_mass_mₑ": 2.8, "hole_masses_by_direction_mₑ": {"in the ab plane": 2.8, "along c": 3.0}, "hole_density_of_states_mass_mₑ": 13, "effective_density_of_valence_states_at_300_K_per_cm3": 1.1e+21, "valence_top_at": "near k = (0.1, 0.14, 1.38)", "distance_to_the_next_valence_band_eV": 0.0}, "ground_state": {"method": "r²SCAN", "program": "dft", "energy_above_hull_meV_per_atom": 31, "magnetic_order": "none"}, "notes_on_the_results": {"notes": ["The remaining notes are on the crystal's structure and ground state.", "Without spin–orbit coupling, a wide gap in r²SCAN of an oxide of Bi is typically within about 10% of the measured edge of absorption."]}, "run_times": {"this_property": ["r²SCAN single point with band energies, 3 runs (10 atoms, 4×4×4 k-mesh): from 4 s (bands at 1 k-point) to 10 s (bands at 74 k-points) on 4 vCPUs (AMD EPYC), summing to 23 s.", "r²SCAN single point with band energies, 4 runs (10 atoms, 4×4×4 k-mesh): from 11 s (bands at 257 k-points) to 14 s (bands at 320 k-points) on 16 vCPUs (AMD EPYC), summing to 50 s.", "BoltzTraP2, band interpolation and Boltzmann transport (10 atoms, 4 bands, 609 irreducible k-points): 21 s on 4 vCPUs (AMD EPYC).", "Together these used 16 vCPU-minutes."]}}